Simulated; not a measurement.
{"formula": "Nb5Ru", "space_group": "P4/mmm", "property": "relaxed structure and formation energy", "method": {"name": "r²SCAN", "program": "dft", "known_error": "On alloys and other crystals with few anions or none in our tests, it missed measured formation enthalpies by 0.05 eV per atom and volumes by 1.5% on average. Its competing phases and elements may have used any of our builds. Put on one zero, their energies agreed within 0.13 meV per atom in nine of ten, but about one magnetic run in fifty ended in another state."}, "notes": ["A learned potential took the relaxation's first steps, and DFT finished it. No distortion of lower symmetry was looked for, except any that an order of spins or orbitals brings, so the crystal may be unstable against one.", "The hull is built from a list of measured and predicted phases of these elements, in the same method. Most of those were relaxed by a learned potential and then loosely by DFT, which in a few left the potential's cell as it was.", "In our tests the cohesive energies of 22 transition metals missed by 0.4 eV per atom on average, and a compound carries its elements' errors in proportion.", "The states at the Fermi level are averaged over about 0.1 eV.", "A label such as Nb1 counts that element's sites, in the structure's order.", "The formation energy is relative to bcc Nb and hcp Ru."], "structure": {"cell": {"a": 3.239, "c": 9.834}, "sites": [["Nb", "1a", 0, 0, 0], ["Nb", "2g", 0, 0, 0.3405], ["Nb", "2h", 0.5, 0.5, 0.1689], ["Ru", "1d", 0.5, 0.5, 0.5]], "relaxed_in": "r²SCAN", "before_relaxation": {"source": "a calculated one from the Alexandria database", "space_group": "P4/mmm", "cell": {"a": 3.262, "c": 9.833}, "sites": [["Nb", "1a", 0, 0, 0], ["Nb", "2g", 0, 0, 0.34], ["Nb", "2h", 0.5, 0.5, 0.1691], ["Ru", "1d", 0.5, 0.5, 0.5]]}}, "values": {"formation_energy_eV_per_atom": -0.155, "energy_above_hull_meV_per_atom": 23, "cohesive_energy_eV_per_atom": 6.56, "band_gap_eV": 0.0, "states_at_fermi_level_per_eV_per_atom": 0.75, "unenhanced_sommerfeld_coefficient_mJ_per_K2_per_mol_of_atoms": 1.77, "density_g_per_cm3": 9.1, "volume_Å3_per_atom": 17.19, "magnetic_order": "none", "dimensions_of_bonding": 3, "is_polar": false, "nearest_neighbours_Å": {"Nb–Ru": 2.78, "Nb–Nb": 2.83}, "neighbours": {"Nb1": "14 Nb (8 at 2.83, 4 at 3.24 and 2 at 3.35 Å)", "Nb2": "4 Ru at 2.78 Å and 10 Nb at 2.84 to 3.35 Å", "Nb3": "13 Nb (8 at 2.83 to 2.84 and 5 at 3.24 to 3.32 Å) and 1 Ru at 3.26 Å", "Ru": "10 Nb (8 at 2.78 and 2 at 3.26 Å) and 4 Ru at 3.24 Å"}, "lowest_mixture_of_other_formulas": [{"formula": "Nb7Ru", "space_group": "I4/mmm", "share_of_atoms": 0.667, "formation_energy_eV_per_atom": -0.143, "structure_is_from": "Alexandria"}, {"formula": "Nb3Ru", "space_group": "P4/mmm", "share_of_atoms": 0.333, "formation_energy_eV_per_atom": -0.247, "structure_is_from": "OQMD"}], "energy_above_that_mixture_meV_per_atom": 23}, "notes_on_the_results": {"notes": ["Another structure of this formula, one from OQMD in space group Cmmm, lies 19 meV per atom below the crystal. That structure has a formation energy of −0.174 eV per atom and 17.1 Å³ per atom, and is listed with 6 atoms in its primitive cell. On its own mesh of k-points, that structure's gap is zero in r²SCAN.", "No lower state came from starting with parallel or opposed spins."]}, "run_times": {"relaxation_and_ground_state": ["The learned potential PET-MAD, first guess at the structure, which DFT may not use (6 atoms): 13 s on 4 vCPUs (AMD EPYC).", "r²SCAN single point, 20 runs: from 8 s (6 atoms, 100 k-points, spin-polarised) to 42 s (12 atoms, 192 k-points, spin-polarised, light settings) on 4 vCPUs (Intel Xeon), summing to 4.7 min.", "r²SCAN relaxation (6 atoms, 384 k-points, 6 steps): 27 s on 4 vCPUs (Intel Xeon).", "r²SCAN single point with band energies (6 atoms, 432 k-points, bands at 205 k-points): 16 s on 4 vCPUs (Intel Xeon).", "Together these used 23 vCPU-minutes."]}}